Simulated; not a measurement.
{"material": "amorphous Si₆₉La₂₁Al₁₀ oxide", "nominal_atomic_percent": {"Al": 3.51, "La": 7.38, "O": 64.85, "Si": 24.25}, "how_its_cells_were_made": "The learned potential PET-MAD-S 1.6 cooled 6 melts of about 100 atoms (starting temperature 3500 to 4400 K) at 77 to 97 K/ps, with its pressure corrected to DFT's, to 45% of their starting temperature, and then to 300 K in a few ps. VASP, in r²SCAN+rVV10 without spin, then relaxed each glass's atoms and volume at 0 K. Springs kept the hot anions from pairing. So fast a quench leaves more disorder than a real glass has, and the composition may really crystallise or unmix.", "cell": "Number 1 of 6. One cell's values scatter about the glass's.", "atoms_in_the_cell": {"Al": 3, "La": 7, "O": 63, "Si": 24}, "structure": {"method": "A learned potential's quench, last relaxed in r²SCAN+rVV10 by our DFT code.", "cubic_cell_side_angstrom": 11.078, "positions_angstrom": {"Al": [[10.62, 4.18, 0.04], [3.6, 6.03, 9.83], [9.44, 3.7, 4.38]], "La": [[4.94, 9.75, 8.7], [10.25, 3.24, 7.65], [0.96, 7.71, 0.93], [8.08, 0.08, 4.9], [6.69, 5.91, 2.88], [0.78, 9.12, 4.48], [7.9, 9.18, 1.41]], "O": [[10.68, 6.94, 5.16], [2.26, 7.15, 9.49], [6.88, 1.35, 2.09], [8.24, 2.0, 9.39], [9.96, 9.03, 0.31], [3.96, 1.15, 7.01], [8.65, 1.45, 6.93], [0.94, 1.89, 3.24], [10.74, 2.88, 5.28], [8.99, 9.25, 8.89], [6.6, 5.78, 6.73], [0.77, 7.85, 7.28], [2.01, 2.85, 7.76], [10.69, 0.16, 4.88], [5.51, 8.08, 2.05], [0.08, 3.75, 1.59], [0.54, 9.09, 9.55], [6.67, 9.76, 3.6], [4.49, 7.51, 6.95], [9.18, 1.83, 0.76], [10.58, 6.03, 0.08], [2.76, 8.96, 5.41], [3.35, 9.01, 0.76], [6.51, 3.95, 1.91], [8.93, 4.36, 10.64], [6.24, 1.41, 5.43], [8.53, 6.71, 9.52], [6.1, 4.08, 4.95], [2.71, 1.93, 10.16], [5.68, 8.7, 10.66], [8.22, 7.39, 3.88], [4.14, 6.55, 0.35], [8.82, 2.35, 3.47], [10.84, 5.34, 7.38], [7.73, 10.87, 10.89], [1.68, 4.4, 3.62], [4.78, 2.44, 3.26], [6.22, 0.82, 8.05], [10.59, 7.71, 2.81], [5.08, 6.06, 8.93], [3.61, 3.28, 5.57], [0.47, 3.4, 9.78], [8.02, 6.62, 1.01], [4.2, 4.97, 3.55], [9.52, 5.19, 3.49], [6.85, 3.32, 7.58], [6.78, 7.98, 8.05], [9.2, 7.44, 7.1], [2.57, 3.06, 1.5], [2.9, 4.48, 9.74], [4.88, 2.21, 0.62], [1.75, 1.36, 5.68], [4.07, 10.04, 3.08], [4.94, 7.81, 4.44], [1.49, 9.74, 2.37], [2.32, 6.83, 2.67], [10.15, 0.25, 9.92], [3.0, 0.48, 1.19], [8.92, 10.99, 2.64], [2.84, 6.33, 5.22], [5.51, 10.12, 6.42], [8.54, 4.18, 5.83], [2.79, 9.44, 8.29]], "Si": [[2.96, 10.14, 1.9], [8.76, 0.94, 10.52], [8.91, 5.97, 10.91], [4.67, 8.03, 0.61], [3.71, 7.7, 5.53], [1.66, 8.37, 8.59], [8.52, 1.41, 2.18], [1.31, 3.29, 2.48], [10.67, 6.81, 6.8], [7.47, 1.84, 7.96], [8.37, 7.84, 8.42], [2.06, 3.21, 9.39], [5.73, 6.74, 7.67], [10.16, 9.69, 9.95], [2.7, 5.69, 3.7], [4.64, 3.6, 4.36], [7.01, 4.28, 6.29], [9.71, 6.77, 3.79], [2.84, 2.19, 6.51], [5.43, 0.62, 6.53], [0.43, 1.53, 4.73], [5.79, 2.53, 1.95], [3.3, 1.94, 0.6], [5.28, 9.04, 3.43]]}}, "density": {"method": "The volume that VASP's r²SCAN+rVV10 gave after the learned potential's quench.", "known_error": "It was 4% from the measured density (root mean square) in 45 oxide glasses and dense films.", "g_per_cm3": 3.34}, "thermal_conductivity": {"method": "Calculated by the harmonic theory of Allen and Feldman, in r²SCAN+rVV10 without spin, by our plane-wave PAW DFT code. That relaxed the cell's atoms again at its volume, to 0.003 eV/Å, and found its force constants by perturbation theory, at 500 eV and Γ. They were interpolated to 4×4×4 wavevectors, with the long-ranged forces of the Born charges. A mode's diffusivity sums its couplings to the others by the heat flux, and we gave that sum's delta function a Gaussian's standard deviation of 1.4 meV, which is four spacings of the lower half of the modes. The modes have Bose–Einstein statistics, and the structure is frozen at every temperature. Anharmonicity, the long free paths of sound waves, any electrons' heat and a film's interfaces are left out.", "known_error": "It usually reads low, and it failed its check on films. For about 55 bulk oxide glasses at room temperature, it gave a median 0.8 of the measured value, and 0.65 to 1.1 for eight in ten. About a quarter of those were measured as diffusivities, which we multiplied by our own heat capacities. For 19 oxide and nitride films the median was 0.8 too, but that range was 0.5 to 1.6, and it predicted the changes between one laboratory's films no better than assuming none. In–Zn and In–Ga–Zn oxides read 0.45 to 0.75, and no oxide of Hf or Zr could be checked. Other temperatures are nearly unchecked, and the cold values can be much lower still, as Si₃N₄'s was at 100 K.", "at_300_k_w_per_m_k": 0.761, "along_x_y_and_z_at_300_k_w_per_m_k": [0.806, 0.652, 0.826], "by_temperature_w_per_m_k": {"100 K": 0.399, "150 K": 0.538, "200 K": 0.636, "250 K": 0.707, "300 K": 0.761, "400 K": 0.836, "500 K": 0.884, "600 K": 0.915}}, "dielectric_response": {"method": "Perturbation theory in r²SCAN+rVV10 by our DFT code, on a shifted 2×2×2 mesh, with the ions' part from the harmonic modes at Γ. One soft mode can dominate that part in a cell.", "known_error": "These weren't themselves checked against measurements. In 356 oxide cells both constants were a median 2% above those of a method in VASP, whose static constant erred by about 25% against measured oxides. That one was 1.6 to 1.8 times too high for five of nine films with much La or Zr, and only 0.4 to 0.6 of the four highest measured constants, those of Nb₂O₅, SrTa₂O₆, LaLuO₃ and a bismuth borate.", "electronic_dielectric_constant": 2.66, "static_dielectric_constant": 8.69, "mean_born_charges_e": {"Al": 2.72, "La": 3.9, "O": -1.8, "Si": 3.24}}, "run_times": ["r²SCAN+rVV10 relaxation, perturbation theory with a field and Allen–Feldman sums in our DFT code (97 atoms): 386 s on 16 vCPUs (AMD EPYC)."]}